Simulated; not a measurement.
{"formula": "YCuZnSi2", "space_group": "I-4m2", "property": "relaxed structure and formation energy", "method": {"name": "r²SCAN", "program": "dft", "known_error": "On alloys and other crystals with few anions or none in our tests, it missed measured formation enthalpies by 0.05 eV per atom and volumes by 1.5% on average. Its competing phases and elements may have used any of our builds. Put on one zero, their energies agreed within 0.13 meV per atom in nine of ten, but about one magnetic run in fifty ended in another state."}, "notes": ["A learned potential took the relaxation's first steps, and DFT finished it. No distortion of lower symmetry was looked for, except any that an order of spins or orbitals brings, so the crystal may be unstable against one.", "The hull is built from a list of measured and predicted phases of these elements, in the same method. Most of those were relaxed by a learned potential and then loosely by DFT, which in a few left the potential's cell as it was.", "In our tests the cohesive energies of 22 transition metals missed by 0.4 eV per atom on average, and a compound carries its elements' errors in proportion.", "The states at the Fermi level are averaged over about 0.1 eV.", "The formation energy is relative to hcp Y (ferromagnetic in r²SCAN, unlike the real metal; the moments lower that metal by about 40 meV per Y atom), fcc Cu, hcp Zn and diamond Si.", "Our list of phases has no other structure of this formula, so none was compared."], "structure": {"cell": {"a": 4.012, "c": 10.106}, "sites": [["Y", "2a", 0, 0, 0], ["Cu", "2c", 0, 0.5, 0.25], ["Zn", "2d", 0, 0.5, 0.75], ["Si", "4e", 0, 0, 0.385]], "relaxed_in": "r²SCAN", "before_relaxation": {"source": "a calculated one from the Alexandria database", "space_group": "I-4m2", "cell": {"a": 4.021, "c": 10.274}, "sites": [["Y", "2a", 0, 0, 0], ["Cu", "2c", 0, 0.5, 0.25], ["Zn", "2d", 0, 0.5, 0.75], ["Si", "4e", 0, 0, 0.3865]]}}, "values": {"formation_energy_eV_per_atom": -0.505, "energy_above_hull_meV_per_atom": 41, "cohesive_energy_eV_per_atom": 4.27, "band_gap_eV": 0.0, "states_at_fermi_level_per_eV_per_atom": 0.26, "unenhanced_sommerfeld_coefficient_mJ_per_K2_per_mol_of_atoms": 0.62, "density_g_per_cm3": 5.59, "volume_Å3_per_atom": 16.27, "magnetic_order": "none", "dimensions_of_bonding": 3, "is_polar": false, "nearest_neighbours_Å": {"Si–Si": 2.32, "Cu–Si": 2.43, "Zn–Si": 2.43, "Y–Si": 3.07}, "neighbours": {"Y": "8 Si at 3.07 Å, 4 Cu at 3.23 Å and 4 Zn at 3.23 Å", "Cu": "4 Si at 2.43 Å, 4 Zn at 2.84 Å and 4 Y at 3.23 Å", "Zn": "4 Si at 2.43 Å, 4 Cu at 2.84 Å and 4 Y at 3.23 Å", "Si": "1 Si at 2.32 Å, 2 Cu at 2.43 Å, 2 Zn at 2.43 Å and 4 Y at 3.07 Å"}, "lowest_mixture_of_other_formulas": [{"formula": "YCu2Si2", "space_group": "I4/mmm", "share_of_atoms": 0.444, "formation_energy_eV_per_atom": -0.632, "structure_is_from": "the Materials Project"}, {"formula": "YZn3Si", "space_group": "I4mm", "share_of_atoms": 0.333, "formation_energy_eV_per_atom": -0.474, "structure_is_by_analogy": true}, {"formula": "Y2CuSi3", "space_group": "Fmmm", "share_of_atoms": 0.133, "formation_energy_eV_per_atom": -0.8, "structure_is_from": "OQMD"}, {"formula": "Si", "share_of_atoms": 0.089}], "energy_above_that_mixture_meV_per_atom": 41}, "notes_on_the_results": {"notes": ["No lower state came from starting with parallel spins.", "Its electrons could fill whole bands, but these overlap the next by at least 1.33 eV."]}, "run_times": {"relaxation_and_ground_state": ["The learned potential PET-MAD, first guess at the structure, which DFT may not use (5 atoms): 12 s on 4 vCPUs (AMD EPYC).", "r²SCAN single point, 5 runs (5 atoms): from 4 s (400 k-points, light settings) to 11 s (1,125 k-points) on 4 vCPUs (AMD EPYC), summing to 41 s.", "r²SCAN relaxation, 2 runs (5 atoms): 18 s (512 k-points, 6 steps) and 19 s (1,125 k-points, 5 steps) on 4 vCPUs (AMD EPYC).", "r²SCAN single point with band energies (5 atoms, 576 k-points, bands at 284 k-points): 18 s on 4 vCPUs (AMD EPYC).", "Together these used 7.2 vCPU-minutes."]}}